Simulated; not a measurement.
{"formula": "BaFe2C2", "space_group": "I4/mmm", "property": "magnetic ground state among collinear orders", "method": {"name": "r²SCAN", "program": "dft", "known_error": "On metals of V to Ni other than oxides and halides in our tests, it told rightly whether a magnet has a net moment or is an antiferromagnet in 82 of 96, made strong magnets' net moments 14% too large on average, and gave moments to 13 of 22 that have no magnetic order. Its competing phases and elements may have used any of our builds. Put on one zero, their energies agreed within 0.13 meV per atom in nine of ten, but about one magnetic run in fifty ended in another state."}, "notes": ["The moments are spins alone, and a site's is that within a sphere whose radius is about 0.4 of its atom's shortest bond.", "r²SCAN puts the magnetic metals Cr, Fe and Co too low in energy beside many of their compounds, so one that has been made can seem unstable, most of all where that element is among its competing phases.", "Plain r²SCAN's moments in the antiferromagnetic metals that we tested were about right where the measured ones are large, but 1 to 2 μB too high where those are about 2 μB or less. Plain r²SCAN also gives moments, small or large, to many metals that have no magnetic order."], "caution": "Some of these results are doubtful; see the notes after them.", "values": {"magnetic_order": "antiferromagnetic", "kind_of_order_is_decided_in_this_method": true, "net_moment_μB_per_formula_unit": 0.0, "site_moments_μB": {"Fe": [1.52, -1.52]}, "list_of_orders": [{"order": "the ground state's order (spins opposed in all of the Fe–Fe pairs at 2.51 Å and 4/5 at 5.61 Å)", "energy_meV_per_magnetic_atom": -83}, {"order": "spins opposed in all of the Fe–Fe pairs at 2.51 Å and all at 5.61 Å", "energy_meV_per_magnetic_atom": -73}, {"order": "spins opposed in half of the Fe–Fe pairs at 2.51 Å and 2/5 at 5.61 Å", "energy_meV_per_magnetic_atom": -0.1}, {"order": "parallel spins (0.7 μB on Fe)", "energy_meV_per_magnetic_atom": 0}]}, "structure": {"cell": {"a": 3.548, "c": 11.241}, "sites": [["Ba", "2a", 0, 0, 0], ["Fe", "4d", 0, 0.5, 0.25], ["C", "4e", 0, 0, 0.3182]], "relaxed_in": "r²SCAN", "starting_structure": "a calculated one, made by putting other elements into a structure from the Materials Project or the Crystallography Open Database and relaxing it with the learned potential PET-OMat"}, "ground_state": {"method": "r²SCAN", "program": "dft", "energy_above_hull_meV_per_atom": 161}, "notes_on_the_results": {"notes": ["By their coarse meshes of k-points, the list's energies can be several meV off.", "Spins are opposed in all of the Fe–Fe pairs at 2.51 Å and in none at 3.55 Å. The spins form alternating (100) layers, 1.8 Å apart.", "This is the lowest state found from 23 collinear starts. The list's distances and energies, per Fe, are from rougher runs with fewer k-points, on one structure close to the final one. With the two compared states relaxed and with the full k-points, this state lies 55 meV per Fe below parallel spins. The list leaves out further states, from +3.2 up."]}}